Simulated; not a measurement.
{"formula": "Co3Ni2Ir4", "space_group": "C2/m", "property": "electric field gradients and quadrupole couplings", "method": {"name": "r²SCAN", "program": "our DFT code", "known_error": "These runs use our DFT code's usual PAW data, as the ground state did."}, "notes": ["The gradients are for atoms at rest. Vzz is the tensor's principal value of largest size. A coupling is the size of eQVzz/h, for the isotope's tabulated quadrupole moment Q (Stone, IAEA, INDC(NDS)-0833, 2021). A site's number counts its element's sites in the structure's order.", "Spin–orbit coupling is left out, which can move the gradients at and beside Ir. In our tests it moved some heavy elements' by next to nothing, and Bi's in Bi₂Se₃ by over half.", "The gradients are those of the magnetic state, whose order, uneven filling of the orbitals or slight distortion can give a site a gradient or an asymmetry that the structure's symmetry forbids. Where it makes a site's atoms differ, the largest is given. An NQR line leaves out the hyperfine field of that order, which would split it.", "The remaining notes are on the crystal's structure and ground state.", "r²SCAN puts the magnetic metals Cr, Fe and Co too low in energy beside many of their compounds, so one that has been made can seem unstable, most of all where that element is among its competing phases.", "r²SCAN can give a metal moments that are too large, or that the real one lacks, and can choose the wrong order."], "caution": "Some of these results are doubtful; see the notes after them.", "structure": {"cell": {"a": 13.537, "b": 2.653, "c": 6.97, "beta": 115.47}, "sites": [["Co", "2a", 0, 0, 0], ["Co", "4i", 0.1482, 0, 0.671], ["Ni", "4i", 0.3323, 0, 0.0065], ["Ir", "4i", 0.1875, 0, 0.3247], ["Ir", "4i", 0.4825, 0, 0.6698]], "relaxed_in": "r²SCAN", "starting_structure": "a calculated one from the Alexandria database"}, "values": {"sites": {"Co1": {"Vzz_1e21_V_per_m2": -4.08, "asymmetry": 0.44, "isotope": "59Co", "quadrupole_coupling_size_MHz": 41.4, "highest_NQR_line_MHz": 8.71}, "Co2": {"Vzz_1e21_V_per_m2": 1.79, "asymmetry": 0.66, "isotope": "59Co", "quadrupole_coupling_size_MHz": 18.2, "highest_NQR_line_MHz": 3.72}, "Ni": {"Vzz_1e21_V_per_m2": 1.64, "asymmetry": 0.41, "isotope": "61Ni", "quadrupole_coupling_size_MHz": 6.43, "highest_NQR_line_MHz": 3.3}, "Ir1": {"Vzz_1e21_V_per_m2": -2.59, "asymmetry": 0.35, "Vzz_axis": "along b (towards a neighbouring Ir)", "isotope": "191Ir", "quadrupole_coupling_size_MHz": 51.1, "highest_NQR_line_MHz": 26.1}, "Ir2": {"Vzz_1e21_V_per_m2": -3.81, "asymmetry": 0.79, "Vzz_axis": "along b (towards a neighbouring Ir)", "isotope": "191Ir", "quadrupole_coupling_size_MHz": 75.2, "highest_NQR_line_MHz": 41.4}}}, "ground_state": {"method": "r²SCAN", "program": "our DFT code", "energy_above_hull_meV_per_atom": 66, "magnetic_order": "ferromagnetic"}, "notes_on_the_results": {"notes": ["By Löwdin's projections in our DFT code, Ir1's d orbitals hold 7.97 electrons, and dxy + dx²−y² − (dxz + dyz)/2 − dz² is +0.11, with z along the axis of Vzz; Ir2's d orbitals hold 7.99 electrons, and dxy + dx²−y² − (dxz + dyz)/2 − dz² is +0.04, with z along the axis of Vzz. These counts move charge from anions to cations, so they compare only between sites with like neighbours, and to about 0.03 electron. A positive imbalance makes Vzz more positive, but uneven p orbitals, which aren't counted, often outweigh it.", "The gradient at Ir1 and Ir2 is less sure than the known error says.", "The gradient at Ni is less sure than the known error says. In our repeats of gradients over 0.3 × 10²¹ V/m² that passed our other checks, our DFT code's and VASP's sizes differed by over a quarter at 17 of 48 sites of Ni, against 4% of the sites of most other elements.", "At Co1, Co2 and Ni, a coarser mesh of k-points may change the gradient by up to a quarter, or by 0.04 × 10²¹ V/m² where it is small."]}, "run_times": {"this_property": ["Our DFT code, r²SCAN single point with electric field gradients (9 atoms, 3,840 k-points, spin-polarised): 5.5 min on 16 vCPUs (Intel Xeon).", "Our DFT code, r²SCAN single point with electric field gradients on a coarser k-mesh as a check (9 atoms, 1,728 k-points, spin-polarised): 57 s on 16 vCPUs (Intel Xeon).", "Our DFT code, r²SCAN single point (9 atoms, 800 k-points, spin-polarised): 85 s on 16 vCPUs (Intel Xeon).", "Together these used 2.1 vCPU-hours."]}}